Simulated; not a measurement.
{"formula": "Tb2Fe2Si2C", "space_group": "C2/m", "property": "orbital make-up of the electronic states", "method": {"name": "r²SCAN, with Löwdin's projections of the states", "program": "our DFT code", "known_error": "In our tests on 61 crystals, our DFT code and VASP agreed within 0.05 eV on a centre and 1 point on a share nine times in ten, but another choice of orbitals often changes a share by 10 to 60% of itself, and typically moves a centre by 0.1 eV, or by 0.3 for an early metal's d and 0.7 for a metal's p."}, "notes": ["Our DFT code projects the states on free atoms' orbitals, made orthogonal by Löwdin's method, and our own script averages over energy, so counts and shares are approximate.", "A shell's centre is the mean energy of the middle 80% of its filled states, over all its element's atoms, and its marks are the means around their 10% and 90% points. Its count includes its share of the bonds, so a formally empty shell has one too.", "Energies are from the Fermi level, and states are counted down to −12 eV, or −17 for Tb 5d, Si 3p and C 2p. A shell may have gaps between its marks, so its centre is a mean and needn't be a level. Weight in a distant band can pull a mark far out, and the centre too.", "Densities of states are of both spins, and are converged to about 5%, except beside narrow peaks and in dips. Those at the Fermi level are averaged over about 0.1 eV, so beside a steep edge they take in its tail.", "The rest of the states lies in shells that aren't named, such as most elements' outer s, or in no orbital, as between the atoms. Most metals' empty p shells aren't projected on, so their neighbours' counts and shares take in part of that weight.", "The d shell of Tb is wide enough to take in part of the neighbours' states, so its weight in the filled states and at the Fermi level can be too high.", "The remaining notes are on the crystal's structure and ground state.", "Tb is calculated as trivalent, with its 4f electrons held in the core, so their moment and levels are left out. Its PAW file is pslibrary's, regenerated with an added f projector that was set by agreement with VASP.", "r²SCAN can give a metal moments that are too large, or that the real one lacks, and can choose the wrong order."], "caution": "The crystal's structure or ground state is in some doubt; see the notes after the results.", "values": {"filled_shells": {"Tb 5d": {"electrons_per_atom": 2.2, "centre_eV": null, "lower_mark_eV": null, "upper_mark_eV": -0.5}, "Fe 3d": {"electrons_per_atom": 6.9, "centre_eV": -2.38, "lower_mark_eV": -4.4, "upper_mark_eV": -0.7}, "Si 3p": {"electrons_per_atom": 3.0, "centre_eV": -3.1, "lower_mark_eV": -5.5, "upper_mark_eV": -1.2}, "C 2p": {"electrons_per_atom": 3.2, "centre_eV": -3.72, "lower_mark_eV": -5.0, "upper_mark_eV": -1.6}}, "states_at_the_fermi_level_per_eV_per_atom": 0.33, "mean_states_per_eV_per_atom_in_ranges_from_the_fermi_level": {"−1.5 to 0 eV": 0.7, "−0.3 to 0 eV": 0.4, "0 to 0.3 eV": 0.35, "0 to 1.5 eV": 0.49}, "shares_at_the_fermi_level_percent": {"Fe 3d": 47, "Tb 5d": 28, "Si 3p": 12, "C 2p": 3, "the rest": 9}, "states_at_the_fermi_level_per_eV_per_atom_of_its_element": {"Tb 5d": 0.33, "Fe 3d": 0.55, "Si 3p": 0.14, "C 2p": 0.079}}, "structure": {"cell": {"a": 10.725, "b": 3.949, "c": 6.829, "beta": 130.26}, "sites": [["Tb", "4i", 0.4415, 0, 0.7073], ["Fe", "4i", 0.2005, 0, 0.0974], ["Si", "4i", 0.1602, 0, 0.7155], ["C", "2a", 0, 0, 0]], "relaxed_in": "r²SCAN", "starting_structure": "a calculated one from the Materials Project"}, "ground_state": {"method": "r²SCAN", "program": "our DFT code", "energy_above_hull_meV_per_atom": 0, "magnetic_order_without_4f_moments": "antiferromagnetic"}, "notes_on_the_results": {"notes": ["Part of Tb 5d lies far down, among the s bands, which pull its lower mark down to −8.4 eV, and can pull its centre too, which comes out at −2.91 eV, so neither is given as a value.", "Within 1.5 eV of the Fermi level the density of states, per eV and atom and averaged over about 0.1 eV, is highest (1.01) at −1.20 eV. Within 1.5 eV of the Fermi level it is lowest (0.31) at +0.05 eV.", "The remaining notes are on the crystal's structure and ground state.", "Learned potentials relaxed some other structures of this formula and put them higher, and DFT didn't calculate them, so one may still be lower.", "In its magnetic order, a distortion shifts atoms by up to 0.02 Å, which is averaged out in the structure that is given."]}, "run_times": {"this_property": ["Our DFT code, r²SCAN single point with density of states (14 atoms, 245 k-points, 1,521-point k-mesh for the density of states, spin-polarised): 1.9 min on 16 vCPUs (AMD EPYC)."]}}